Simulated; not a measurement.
{"formula": "NbFeSb", "space_group": "F-43m", "property": "piezoelectric response", "method": {"name": "r²SCAN, from the Berry phases and stresses of strained cells, the Born charges and the vibrations at Γ, at 0 K", "program": "dft", "known_error": "In our tests of r²SCAN on three crystals like wurtzite, d₃₃ was 2 to 20% from the measured one, and a soft crystal's coefficients, or those whose electrons' and atoms' parts largely cancel, can be much further off."}, "notes": ["The coefficients are the independent ones of one domain, in Voigt's notation, with x along a and y in the plane of a and b. e is for a held strain, and d for a free crystal.", "The values leave out spin–orbit coupling."], "caution": "The crystal's structure or ground state is in some doubt; see the notes after the results.", "values": {"largest_longitudinal_e_C_per_m2": 2.41, "largest_longitudinal_d_pC_per_N": 16.8, "largest_shear_d_pC_per_N": 29.1, "size_of_hydrostatic_d_pC_per_N": 0.0, "largest_longitudinal_g_mV_m_per_N": 39.8, "largest_thickness_coupling_k2_percent": 5.5, "largest_shear_thickness_coupling_k2_percent": 14.4, "largest_clamped_film_e31f_C_per_m2": 2.81, "largest_harvesting_figure_GPa": 20.3, "e_C_per_m2": {"e14": -2.09}, "d_pC_per_N": {"d14": -29.1}, "elastic_constants_GPa": {"C11": 342, "C12": 97.8, "C44": 71.8}}, "structure": {"cell": {"a": 5.925}, "sites": [["Nb", "4a", 0, 0, 0], ["Fe", "4c", 0.25, 0.25, 0.25], ["Sb", "4b", 0.5, 0.5, 0.5]], "relaxed_in": "r²SCAN", "starting_structure": "a calculated one from the Materials Project"}, "ground_state": {"method": "r²SCAN", "program": "dft", "energy_above_hull_meV_per_atom": 0, "magnetic_order": "none"}, "notes_on_the_results": {"notes": ["The longitudinal e is largest in size along [111], at −2.41 C/m². Of that, −0.85 comes from the electrons with the atoms held, and −1.56 from the atoms' shifts, to which the vibration at 266 cm⁻¹ (79% Fe and 13% Sb, by kinetic energy) gives −1.79.", "A plate's most nearly longitudinal thickness vibration has a coupling k² of up to 5.5%, with the plate's normal along [111]. Along it, the static permittivity with the cell held is 40.9, and the stiffness against stretching is 275 GPa. A shear thickness vibration's k² is up to 14.4%, with the normal along [110]. Its motion is along (x, y, z) = (0.00, 0.00, 1.00), with an e of 2.09 C/m² in size and a stiffness at zero field of 71.8 GPa. The static permittivity along that normal is 40.9.", "In a film that its substrate holds in the plane, the transverse coefficient e₃₁,f, which is the charge on its faces for a stretch in the plane, is up to 2.81 C/m² in size, with the film's normal along (x, y, z) = (0.41, 0.41, 0.82). With that normal, e₃₁,f is +2.81 C/m² for a stretch along (x, y, z) = (0.71, −0.71, 0.00), against +0.91 for one across that. Of the +2.81, +0.98 comes from the electrons with the atoms held, and +1.83 from the atoms' shifts, to which the vibration at 266 cm⁻¹ (79% Fe and 13% Sb, by kinetic energy) gives +2.08. The harvesting figure e₃₁,f²/ε is up to 20.3 GPa, with the normal along (x, y, z) = (0.41, 0.41, 0.81), where the film's relative permittivity is 44.0.", "In size, the largest longitudinal d is 16.8 pC/N, along [111]. The largest voltage coefficient g of a plate with electrodes on its faces, which is d over the free crystal's permittivity, both along its normal, is 39.8 mV m/N, along [111]. The largest shear coefficient of any cut is 29.1 pC/N in size, with the field along [001], and the shear in the plane normal to the field. The crystal isn't polar, so an equal pressure on all sides gives no polarisation.", "The remaining notes are on the crystal's structure and ground state.", "Without spin–orbit coupling, a narrow gap in r²SCAN of a compound of Sb, Te, Hg or Tl can be too wide as well as too narrow."]}, "run_times": {"this_property": ["r²SCAN DFPT Γ-point phonons, permittivity and Born charges with their ground state (3 atoms, 432 k-points, 432-point k-mesh for the density and further k-points of its own for the field's response): 15 s on 4 vCPUs (AMD EPYC).", "r²SCAN single point with Berry-phase polarisation, 3 runs (3 atoms, 8×8×8 k-mesh): 6 to 13 s each on 4 vCPUs (AMD EPYC), summing to 30 s.", "Together these used 3.0 vCPU-minutes."]}}